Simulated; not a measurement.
{"formula": "Ti3IrS8", "space_group": "R-3m", "property": "electric field gradients and quadrupole couplings", "method": {"name": "r²SCAN+rVV10", "program": "dft", "known_error": "These runs use's own PAW data, which differ from the ground state's."}, "notes": ["The gradients are for atoms at rest. Vzz is the tensor's principal value of largest size. A coupling is the size of eQVzz/h, for the isotope's tabulated quadrupole moment Q (Stone, IAEA, INDC(NDS)-0833, 2021). A site's number counts its element's sites in the structure's order.", "Spin–orbit coupling is left out, which can move the gradients at and beside Ir. In our tests it moved some heavy elements' by next to nothing, and Bi's in Bi₂Se₃ by over half."], "caution": "Some of these results are doubtful; see the notes after them.", "structure": {"cell": {"a": 6.677, "c": 18.01}, "sites": [["Ti", "9d", 0.5, 0, 0.5], ["Ir", "3b", 0, 0, 0.5], ["S", "6c", 0, 0, 0.2468], ["S", "18h", 0.1653, 0.8347, 0.5803]], "relaxed_in": "r²SCAN+rVV10", "starting_structure": "a calculated one from the Alexandria database"}, "values": {"sites": {"Ti": {"Vzz_1e21_V_per_m2": -2.84, "asymmetry": 0.8, "isotope": "49Ti", "quadrupole_coupling_size_MHz": 17.0, "highest_NQR_line_MHz": 3.39}, "Ir": {"Vzz_1e21_V_per_m2": -19.6, "asymmetry": 0.01, "Vzz_axis": "along c", "isotope": "191Ir", "quadrupole_coupling_size_MHz": 387, "highest_NQR_line_MHz": 194}, "S1": {"Vzz_1e21_V_per_m2": -3.93, "asymmetry": 0.03, "isotope": "33S", "quadrupole_coupling_size_MHz": 6.59, "highest_NQR_line_MHz": 3.3}, "S2": {"Vzz_1e21_V_per_m2": 8.59, "asymmetry": 0.57, "isotope": "33S", "quadrupole_coupling_size_MHz": 14.4, "highest_NQR_line_MHz": 7.59}}}, "ground_state": {"method": "r²SCAN+rVV10", "program": "dft", "energy_above_hull_meV_per_atom": 86, "magnetic_order": "none"}, "notes_on_the_results": {"notes": ["By Löwdin's projections in the DFT code, Ir's d orbitals hold 7.73 electrons, and dxy + dx²−y² − (dxz + dyz)/2 − dz² is −0.09, with z along the axis of Vzz. These counts move charge from anions to cations, so they compare only between sites with like neighbours, and to about 0.03 electron. A positive imbalance makes Vzz more positive, but uneven p orbitals, which aren't counted, often outweigh it.", "The gradient at Ir is less sure than the known error says.", "At Ti, S1 and S2, a coarser mesh of k-points may change the gradient by up to a quarter, or by 0.04 × 10²¹ V/m² where it is small.", "Where the asymmetry is near 1, Vzz's sign and axis say little.", "The remaining notes are on the crystal's structure and ground state.", "The crystal's relaxation began in space group C2/m with 12 atoms in the primitive cell, and ended within 0.03 Å of the higher symmetry of space group R-3m.", "Spin–orbit coupling takes the ground state's density of states at the Fermi level from 0.47 to 0.57 per eV per atom."]}, "run_times": {"this_property": ["r²SCAN+rVV10 single point with electric field gradients (12 atoms, 864 k-points): 41 s on 4 vCPUs (Intel Xeon).", "r²SCAN+rVV10 single point with electric field gradients on a coarser k-mesh as a check (12 atoms, 384 k-points): 35 s on 4 vCPUs (Intel Xeon).", "r²SCAN+rVV10 single point (12 atoms, 384 k-points): 22 s on 16 vCPUs (AMD EPYC).", "Together these used 11 vCPU-minutes."]}}